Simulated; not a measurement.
{"formula": "Zn2TeSe", "space_group": "P-4m2", "property": "point defect", "of": {"defect": "F on Te's site"}, "method": {"name": "DD-RSH-CAM supercell at one k-point, with the atoms held where r²SCAN+rVV10 left them after a search in PBEsol, and corrected for its size", "program": "VASP 6.6.1, with our DFT code for the band gap and the permittivities, and pydefect 0.10.1 for the correction", "known_error": "Seventeen donors' levels were 0.19 eV from measured ones on average, but the six deeper than 0.1 eV were 0.4 off and the worst 1.7."}, "notes": ["Charges from +1 to −1 were calculated, in a supercell of 48 atoms whose images lie 11.0 Å apart. There, at one mean-value k-point, away from Γ, VASP relaxed eight defect structures with PBEsol, and then, with r²SCAN+rVV10, the best at each charge that the defect held. A relaxation stops, often at its first step in the second functional, once it is predicted to gain under 4 meV more in the first or 8 meV in the second, and that gain is counted. One that runs out of steps may have up to 50 meV left. The size correction (after Kumagai and Oba) uses a static permittivity of 9.9 to 10.1 by axis.", "Only the nearest neighbours are listed, so longer bonds may be left out.", "The remaining notes are on the crystal's structure and ground state.", "The gap in r²SCAN+rVV10 is typically 20 to 30% too narrow, by our tests.", "With spin–orbit coupling a gap in r²SCAN+rVV10 is usually too narrow, so it needn't be nearer the real one than the gap without."], "caution": "The crystal's structure or ground state is in some doubt; see the notes after the results.", "structure": {"cell": {"a": 4.152, "c": 5.847}, "sites": [["Zn", "2g", 0, 0.5, 0.2686], ["Te", "1a", 0, 0, 0], ["Se", "1c", 0.5, 0.5, 0.5]], "relaxed_in": "r²SCAN+rVV10", "starting_structure": "an ordered model of a disordered alloy, made by putting other elements into a structure from the Materials Project or the Crystallography Open Database and relaxing it with the learned potential PET-OMat"}, "values": {"host_band_gap_eV": 2.43, "stable_charges": [1, -1], "transition_levels": [{"charges": "+1/-1", "above_valence_band_eV": 1.58, "below_conduction_band_eV": 0.85}]}, "ground_state": {"method": "r²SCAN+rVV10", "program": "our DFT code", "energy_above_hull_meV_per_atom": 25, "magnetic_order": "none"}, "repeats": [{"of": "the study of a defect in DD-RSH-CAM", "report": ["Our DFT code repeated one DD-RSH-CAM run for each charge that counts, on the structure that was picked from VASP's runs, with its own PAW files. Counting from the valence-band top, it has (+1/−1) at 1.54 eV (1.58 eV). VASP's values are in brackets. The gap, the step from the supercell's k-point to the true valence-band top and the permittivity weren't repeated. Our DFT code's orbitals weren't examined, so VASP's runs decide which states count."], "run_times": {"this_calculation": ["Our DFT code, DD-RSH-CAM single point, 4 runs (48 atoms, 1 k-point): from 4.0 min to 17 min (charged cell) on 16 vCPUs, summing to 36 min.", "pydefect, finite-size charge corrections, 2 runs: 2 s each on 4 vCPUs (Intel Xeon).", "Our DFT code, r²SCAN+rVV10 single point with band energies (4 atoms, 245 k-points, bands at 26 k-points): 8 s on 4 vCPUs (AMD EPYC).", "Together these used 9.5 vCPU-hours."]}}], "notes_on_the_results": {"notes": ["VASP then ran DD-RSH-CAM on three of the defect's structures and on the perfect cell, with the atoms held. Those are the states that were stable in r²SCAN or might become so, and the hybrid hasn't tested any other charge. The valence-band top is the perfect cell's highest level, moved by r²SCAN's step from its k-point to the true top, and the gap of 2.4 eV is DD-RSH-CAM's by our DFT code. These values leave out spin–orbit coupling, which narrows the ground state's gap by 0.23 eV. DD-RSH-CAM's share of exact exchange falls from 100% at short range to 14% at long range, which is the inverse of the crystal's electronic permittivity, and is half way between at 0.4 Å.", "As the Fermi level rises through the gap, the defect's charge goes from +1 to −1. (+1/−1) lies 1.58 eV above the valence-band top and 0.85 eV below the conduction-band bottom. It takes more than one electron at once (negative U), and there the charge 0 lies 0.35 eV higher.", "Counting from the valence-band top, the study from r²SCAN+rVV10's energies, in HSE06's gap of 2.0 eV, has (+1/−1) at 1.22 eV. That puts (+1/−1) 0.77 eV below HSE06's conduction-band bottom.", "At a charge of +1, it has 2 Zn at 1.98 Å, where Te had 4 Zn at 2.60 Å, and lies 0.9 Å off the site. At a charge of −1, it has 2 Zn at 1.98 Å, where Te had 4 Zn at 2.60 Å, and lies 1.3 Å off the site, and 2 Zn atoms have moved 0.8 to 0.9 Å towards the defect's site.", "The remaining notes are on the crystal's structure and ground state.", "Another structure of this formula, one from Alexandria in space group I-42d, lies 11 meV per atom below the crystal."]}, "run_times": {"this_property": ["Our DFT code, r²SCAN DFPT permittivity and Born charges with their ground state (4 atoms, 216 k-points, 1,000-point k-mesh for the density and further k-points of its own for the field's response): 64 s on 4 vCPUs (AMD EPYC).", "Our DFT code, RPA@r²SCAN dielectric matrix at one q-point with its ground state (4 atoms, 4 k-points, 905 empty bands, 150 eV screening cutoff): 8 s on 16 vCPUs (AMD EPYC).", "Our DFT code, DD-RSH-CAM single point (4 atoms, 245 k-points): 20 s on 16 vCPUs (AMD EPYC).", "Our DFT code, DD-RSH-CAM's screened stand-in single point with band energies (4 atoms, 245 k-points, bands at 2 k-points): 50 s on 16 vCPUs (AMD EPYC).", "Our DFT code, r²SCAN single point, 2 runs (4 atoms): 8 s (96 k-points) and 14 s (392 k-points) on 4 vCPUs (Intel Xeon).", "Our DFT code, r²SCAN single point with band energies, 3 runs (4 atoms): from 7 s (96 k-points, bands at 3 k-points) to 19 s (96 k-points, bands at 78 k-points) on 4 vCPUs (Intel Xeon), summing to 35 s.", "Our DFT code, HSE06 single point with band energies (4 atoms, 108 k-points, bands at 1 k-point): 13 s on 16 vCPUs (AMD EPYC).", "Our DFT code, r²SCAN DFPT Γ-point phonons, permittivity and Born charges with their ground state (4 atoms, 150 k-points, 968-point k-mesh for the density and further k-points of its own for the field's response): 1.9 min on 4 vCPUs (Intel Xeon).", "pydefect, finite-size charge corrections, 9 runs: 2 to 3 s each on 4 vCPUs (Intel Xeon), summing to 21 s.", "Its runs, timed or not, include those on the perfect crystal, and the semilocal search for the defect's structures."]}}